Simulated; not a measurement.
{"formula": "GeSe", "space_group": "Pnma", "property": "a dopant's or impurity's charge states, levels and formation energy", "of": {"defect": "As on Se's site"}, "series": ["Guests on Se's site in GeSe (Pnma)", "As on Se's site in different crystals"], "results": {"r²SCAN+rVV10": {"method": {"name": "r²SCAN+rVV10 supercell at one k-point, searched from several starting structures in PBEsol, corrected for its size, and set against HSE06's band edges, with the energies of the states that are stable or nearly so from a larger supercell of 96 atoms at four k-points", "program": "VASP 6.6.1 for the supercells and the alignment of the band edges, and our DFT code for the host's permittivities, gap in HSE06 and competing phases, with our own scripts for the search, the relaxations and the size correction", "known_error": "As it's run here, 23 levels of single acceptors were 0.20 eV from measured ones on average, or 48% of their mean depth, and mostly too deep. It gave no value for 1 more, which may be the harder ones. The tests of the method as it's run here weren't blind: the calculation, and our rules for which values count, were refined after results on those cases had been seen, though nothing was fitted to them. With earlier builds and no larger supercell, a blind test missed our pass mark on 15 acceptors, whose depths were 0.20 eV from measured ones on average (75% of the mean depth), and mostly too large. Formation energies were checked only for 8 interstitial 3d metals in Si, and were 0.43 eV (16%) from measured ones on average, and mostly too low.", "formation_energies": "They are VASP's, all raised by 0.02 eV, which is our DFT code's difference from it on single points at a charge of −1, each with its own elements. That is because VASP's PAW files here are lighter."}, "values": {"host_band_gap_in_HSE06_eV": 1.36, "stable_charges": [0, -1], "transition_levels": [{"charges": "0/-1", "above_valence_band_eV": 0.04, "below_conduction_band_eV": 1.31, "kind": "probably a shallow acceptor"}], "formation_energy_with_fermi_level_at_valence_band_top_eV": {"+1": 1.3, "0": 1.27, "-1": 1.32}, "formation_energy_with_fermi_level_in_mid_gap_eV": 0.64, "growth_for_these_energies": {"favours_the_defect": "most", "chemical_potentials_from_elements_at_0_K_eV": {"As": -0.16, "Se": -0.45}, "in_equilibrium_with": ["the phases into which the crystal would decompose, in its place", "solid GeAsSe from the Materials Project", "solid GeSe₂ from the Materials Project"]}, "unpaired_electrons": {"0": 1, "-1": 0}}, "bader_charges": {"method": "Bader's partition of r²SCAN+rVV10's density in our DFT code, on VASP's structures and spins, in units of e. They are usually much smaller than formal charges.", "by_the_cell's_charge": {"0": {"guest": -0.52, "atom_that_it_replaces": -0.69, "nearest_neighbours": [{"element": "Ge", "count": 3, "mean_charge": 0.57, "in_the_perfect_crystal": 0.69}]}, "−1": {"guest": -0.62, "atom_that_it_replaces": -0.69, "nearest_neighbours": [{"element": "Ge", "count": 3, "mean_charge": 0.54, "in_the_perfect_crystal": 0.69}]}}}, "second_code": {"method": "Our DFT code repeated the stable states in r²SCAN+rVV10 as single points on VASP's structures and spins, with its own PAW files and its own energies of the elements. It then searched each for a lower electronic state, with the spin free and the atoms held. The structures, the band edges, any change in a larger supercell and any hydrogen-like estimate are taken from the first calculation, so those aren't checked.", "levels_above_valence_band": {"(0/−1)": {"VASP_eV": 0.04, "dft_eV": 0.05, "difference_as_percent_of_the_gap": 0.2}}, "formation_energy_from_the_elements_in_mid_gap": {"VASP_eV": 0.91, "dft_eV": 0.93, "difference_as_percent": 2.2}, "search_by_charge": {"0": "It found no state more than 0.05 eV lower.", "−1": "It found no state more than 0.05 eV lower."}}}, "HSE06": {"method": {"name": "HSE06 supercell at one k-point, with the atoms relaxed from where r²SCAN+rVV10 left them after a search in PBEsol, and corrected for its size, with r²SCAN+rVV10's changes of energy in a larger supercell of 96 atoms at four k-points", "program": "Our DFT code, after the semilocal runs in VASP 6.6.1, with our own scripts for the search, the relaxations and the size correction", "known_error": "As it's run here, 22 levels of single acceptors were 0.12 eV from measured ones on average, or 29% of their mean depth. It gave no value for 2 more, which may be the harder ones. The tests of the method as it's run here weren't blind: the calculation, and our rules for which values count, were refined after results on those cases had been seen, though nothing was fitted to them."}, "values": {"host_band_gap_eV": 1.37, "stable_charges": [1, 0, -1], "transition_levels": [{"charges": "+1/0", "above_valence_band_eV": 0.0, "below_conduction_band_eV": 1.36, "doubt": "One of its states may have a widely spread carrier, so it is less sure"}, {"charges": "0/-1", "above_valence_band_eV": 0.18, "below_conduction_band_eV": 1.18, "doubt": "Its hole may be widely spread, which in so small a cell makes it too deep"}]}}, "DD-RSH-CAM": {"method": {"name": "DD-RSH-CAM supercell at one k-point, with the atoms relaxed from where r²SCAN+rVV10 left them after a search in PBEsol, and corrected for its size, with r²SCAN+rVV10's changes of energy in a larger supercell of 96 atoms at four k-points", "program": "Our DFT code, after the semilocal runs in VASP 6.6.1, with our own scripts for the search, the relaxations and the size correction", "known_error": "As it's run here, 20 levels of single acceptors were 0.53 eV from measured ones on average, or 122% of their mean depth, and mostly too deep. We count that as a miss. It gave no value for 4 more, which may be the harder ones. The tests of the method as it's run here weren't blind: the calculation, and our rules for which values count, were refined after results on those cases had been seen, though nothing was fitted to them."}, "values": {"host_band_gap_eV": 1.31, "stable_charges": [0, -1], "transition_levels": [{"charges": "0/-1", "above_valence_band_eV": 0.22, "below_conduction_band_eV": 1.09, "doubt": "Its hole may be widely spread, which in so small a cell makes it too deep"}]}}}, "formation_energy_from_the_elements_in_mid_gap": {"about": "The guest comes from its element at 0 K, and any atom that it replaces returns to its own, so no compound limits their chemical potentials. The Fermi level is in the middle of HSE06's gap, and each method has its own lowest charge there. The elements have r²SCAN's structures and magnetic orders in each method, but for weak moments and moves worth under 0.05 eV, and any change that r²SCAN found in a larger supercell is added in each. Unless it's noted otherwise, the r²SCAN and rev-vdW-DF2 values are VASP's, shifted by our DFT code's difference from it on single points in r²SCAN. The HSE06 value comes from the same code and supercells as its levels, with no dispersion forces. The rev-vdW-DF2 value comes from single points in VASP on r²SCAN's structures and spins, at each charge within 0.5 eV of the lowest in r²SCAN. HSE06's and rev-vdW-DF2's formation energies haven't been checked against measurements.", "r²SCAN+rVV10": {"program": "VASP, shifted towards our DFT code", "charge": -1, "energy_eV": 0.93}, "HSE06": {"program": "our DFT code", "charge": -1, "energy_eV": 0.96, "by_charge_with_fermi_level_at_valence_band_top_eV": {"+1": 1.46, "0": 1.46, "−1": 1.65}}, "rev-vdW-DF2": {"program": "VASP, shifted towards our DFT code", "charge": -1, "energy_eV": 0.89}, "agreement": {"on_the_sign": "they agree", "spread_eV": 0.07, "spread_as_percent_of_the_mean_size": 8}}, "explaining_quantities": {"about": "These are for the first supercell, and the charges that came out stable, except those whose energy is only an estimate. Each functional relaxes from the last one's structure, and stops once it's predicted to gain under 8 meV more (16 in r²SCAN, after its first step), so distances may be a few hundredths of an Å off its own minimum, or still the last one's. One k-point can split bonds that should be equal, by as much as 6% for a soft centre in a narrow gap, and so a splitting of that size doesn't show a real distortion. A guest's move off its site may be false too. Orbitals are Kohn–Sham ones at the supercell's one k-point, which misses the band edges, and count from that functional's own valence-band top with no correction for the cell's charge, so they aren't transition levels. The nearest atoms needn't all be bonded.", "host_band_edges_on_r²SCAN+rVV10's_structure_with_the_mean_potentials_aligned": {"r²SCAN+rVV10": {"valence_band_top_eV": 0.0, "conduction_band_bottom_eV": 1.02}, "HSE06": {"valence_band_top_eV": -0.15, "conduction_band_bottom_eV": 1.21}}, "host_static_permittivity_in_r²SCAN_principal_values": [16.9, 17.6, 22.3], "r²SCAN+rVV10": {"moments_and_shares": "within VASP's atomic spheres", "nearest_atoms_of_the_replaced_atom_Å": {"Ge": [2.54, 2.55, 2.56]}, "by_charge": {"0": {"nearest_atoms_Å": {"Ge": [2.53, 2.54]}, "guest_off_its_site_Å": 0.13, "largest_move_of_a_host_atom_Å": 0.25, "the_cell's_moment_μB": 1, "moment_on_the_guest_μB": 0.13, "highest_filled_orbital": {"eV": -0.05, "percent_on_the_guest": 8}, "lowest_empty_orbital": {"eV": 0.14, "percent_on_the_guest": 15}}, "-1": {"nearest_atoms_Å": {"Ge": [2.52, 2.53]}, "guest_off_its_site_Å": 0.17, "largest_move_of_a_host_atom_Å": 0.19, "the_cell's_moment_μB": 0, "highest_filled_orbital": {"eV": -0.02}, "lowest_empty_orbital": {"eV": 1.41, "percent_on_the_guest": 1}}}}, "HSE06": {"moments_and_shares": "Hirshfeld's and Voronoi's, in our DFT code", "nearest_atoms_of_the_replaced_atom_Å": {"Ge": [2.53, 2.55, 2.56]}, "by_charge": {"+1": {"nearest_atoms_Å": {"Ge": [2.54, 2.57, 2.59]}, "guest_off_its_site_Å": 0.64, "largest_move_of_a_host_atom_Å": 0.87, "the_cell's_moment_μB": 0, "highest_filled_orbital": {"eV": -0.19, "percent_on_the_guest": 8}, "lowest_empty_orbital": {"eV": 1.24, "percent_on_the_guest": 19}}, "0": {"nearest_atoms_Å": {"Ge": [2.53, 2.53]}, "guest_off_its_site_Å": 0.13, "largest_move_of_a_host_atom_Å": 0.24, "the_cell's_moment_μB": 1, "moment_on_the_guest_μB": 0.23, "highest_filled_orbital": {"eV": -0.05, "percent_on_the_guest": 9}, "lowest_empty_orbital": {"eV": 0.41, "percent_on_the_guest": 19}}, "-1": {"nearest_atoms_Å": {"Ge": [2.52, 2.52]}, "guest_off_its_site_Å": 0.19, "largest_move_of_a_host_atom_Å": 0.18, "the_cell's_moment_μB": 0, "highest_filled_orbital": {"eV": -0.01, "percent_on_the_guest": 11}, "lowest_empty_orbital": {"eV": 1.77, "percent_on_the_guest": 1}}}}, "DD-RSH-CAM": {"moments_and_shares": "Hirshfeld's and Voronoi's, in our DFT code", "nearest_atoms_of_the_replaced_atom_Å": {"Ge": [2.54, 2.55, 2.56]}, "by_charge": {"0": {"nearest_atoms_Å": {"Ge": [2.53, 2.53]}, "guest_off_its_site_Å": 0.14, "largest_move_of_a_host_atom_Å": 0.25, "the_cell's_moment_μB": 1, "moment_on_the_guest_μB": 0.2, "highest_filled_orbital": {"eV": -0.02, "percent_on_the_guest": 9}, "lowest_empty_orbital": {"eV": 0.45, "percent_on_the_guest": 16}}, "-1": {"nearest_atoms_Å": {"Ge": [2.53, 2.53]}, "guest_off_its_site_Å": 0.19, "largest_move_of_a_host_atom_Å": 0.19, "the_cell's_moment_μB": 0, "highest_filled_orbital": {"eV": 0.0, "percent_on_the_guest": 11}, "lowest_empty_orbital": {"eV": 1.71, "percent_on_the_guest": 1}}}}}, "structure": {"host": {"relaxed_in": "r²SCAN+rVV10", "relaxed_by": "our DFT code", "cell": {"a": 10.967, "b": 3.797, "c": 4.549}, "sites": [["Ge", "4c", 0.1245, 0.25, 0.1161], ["Se", "4c", 0.3517, 0.25, 0.9891]], "starting_structure": "a measured one from the Crystallography Open Database"}, "defect_in_r²SCAN+rVV10": {"supercell_vectors_Å": [[0.0, -3.797, -9.098], [0.0, -11.391, 0.0], [-10.967, 0.0, -4.549]], "the_16_nearest_atoms_from_the_guest_by_charge_Å": {"0": [["Ge", -2.45, -0.01, 0.43], ["Ge", 0.55, -1.85, -1.64], ["Ge", 0.54, 1.86, -1.65], ["Ge", 0.26, -1.82, 2.57], ["Ge", 0.26, 1.87, 2.59], ["Ge", 3.1, -0.13, 1.75], ["Se", -2.22, 1.89, 2.11], ["Se", -2.21, -1.91, 2.1], ["Se", -1.93, 1.87, -2.43], ["Se", -1.93, -1.91, -2.42], ["Se", 0.04, -3.81, -0.05], ["Se", 0.05, 3.81, -0.06], ["Se", 3.39, 1.78, 0.05], ["Se", 3.38, -2.02, 0.06], ["Ge", 2.97, -0.13, -2.91], ["Se", 0.05, 0.01, 4.3]], "-1": [["Ge", -2.47, -0.02, 0.36], ["Ge", 0.36, -1.84, -1.68], ["Ge", 0.32, 1.85, -1.69], ["Ge", 2.73, -0.1, 1.6], ["Ge", 0.15, -1.88, 2.6], ["Ge", 0.18, 1.91, 2.63], ["Se", -2.31, 1.87, 2.1], ["Se", -2.32, -1.92, 2.1], ["Se", 3.24, 1.83, -0.01], ["Se", -2.16, 1.88, -2.42], ["Se", -2.14, -1.93, -2.42], ["Se", 3.22, -2.01, -0.01], ["Se", -0.12, 3.82, -0.1], ["Se", -0.11, -3.82, -0.09], ["Ge", 2.87, -0.11, -2.89], ["Se", -0.09, -0.01, 4.31]]}}}, "notes": {"on all the methods": ["Charges from +1 to −1 were calculated, in a supercell of 48 atoms whose images lie 9.9 Å apart. There, at one mean-value k-point, away from Γ, VASP relaxed 49 defect structures with PBEsol, and then, with r²SCAN+rVV10, the best at each charge that the defect held. A relaxation stops, often at its first step in the second functional, once it is predicted to gain under 4 meV more in the first or 8 meV in the second (16 after its first step), and that gain is counted. One that runs out of steps may have up to 50 meV left. The size correction (after Kumagai and Oba) uses a static permittivity of 17 to 22 by axis. Of the structures in PBEsol, 28 began from random distortions, at charges of +1, 0 and −1, and one of these came to no usable end. Where PBEsol left other forms near the best there, the lowest few were relaxed in r²SCAN+rVV10 too. Last, three in PBEsol began from the best structure of a nearby charge. That stage found no clearly lower state that is counted. Since the first supercell's size can decide between close structures, six more of them, at charges of +1, 0 and −1, were relaxed in r²SCAN+rVV10 in a larger one too. Of those, one gave no usable energy. No clearly lower state came of that.", "Only the nearest neighbours are listed, so longer bonds may be left out.", "Every value leaves out spin–orbit coupling, which in r²SCAN+rVV10 narrows the host's gap by 0.02 eV (2%).", "The host was relaxed with its symmetry kept. On a coarser k-mesh that both codes took, VASP's gap with the supercell's PAW files differs from our DFT code's in HSE06 by −0.004 eV (−0.3%), and in DD-RSH-CAM by +0.037 eV (+2.8%).", "DD-RSH-CAM's share of exact exchange comes from the electronic permittivity in r²SCAN, and wasn't made self-consistent. Fitted to the screening in the random-phase approximation on r²SCAN's bands, its inverse range is 1.23 Å⁻¹.", "The search can still miss a lower structure. In 91 settled defects of a random sample, twelve further random starting structures at each charge that they held lowered the least energy at some Fermi level by over 0.1 eV in 11, in r²SCAN's first supercell. The median of those falls was 0.4 eV (17% of the gap), and the largest 1.9 eV. Counting unstable charges too, 27 of 424 states fell by over 0.1 eV. This record's values include no such further random structures.", "To scale any error here, 0.1 eV is 7.4% of this crystal's gap in HSE06. The tests and other runs of ours that the methods' notes cite mostly used earlier builds of the programs."], "on r²SCAN+rVV10": ["Aligned by the mean electrostatic potential, HSE06's valence-band top lies 0.15 eV below r²SCAN+rVV10's, and its conduction-band bottom 0.19 eV above r²SCAN+rVV10's, whose gap is 1.02 eV with the supercell's settings. Unless it is said below, a deep level stays put while those edges move, so its depth changes by that edge's shift.", "With r²SCAN+rVV10, VASP also relaxed the states that are stable or nearly so in a larger supercell, of 96 atoms whose images lie 14.2 Å apart, and corrected them likewise. That changed their energies by +0.06 eV at +1, +0.06 eV at 0 and −0.01 eV at −1. In that cell they and the perfect crystal were last relaxed with four k-points in place of one, which by itself changed their energies by up to 0.07 eV, except that a state with a trapped or a widely spread carrier kept one, and takes that change from a state without it. The results include those changes, while the structures are the first cell's. Any other charge takes the change of the nearest one that was repeated. Counting from the valence-band top, the first cell alone gave (0/−1) at 0.10 eV.", "No positive state was found to be stable in the gap (though the crossing (+1/0) lies only 0.03 eV inside the valence band). At a charge of 0 the hole has a wide orbital made of the band's own states, so that hole's energy is counted from the valence-band top, and moves with it from r²SCAN to HSE06.", "At a charge of +1 it or the atoms near it can rearrange, but the best such structure that was found misses being stable by 0.03 eV where it comes nearest: it has 3 Ge at 2.54 to 2.57 Å and 1 Se at 2.62 Å, where Se had 3 Ge at 2.56 Å, and lies 0.6 Å off the site, and one Ge atom has moved 0.8 Å off its site.", "These energies put the crystal 12 meV per atom above its competing phases of other formulas, which is within the functional's error, so it is taken as level with them, which narrows the chemical potentials' range or fixes them.", "With the Fermi level less than 0.04 eV below the conduction-band bottom its energy is below zero, so it would form until it had pushed the Fermi level back.", "The level (0/−1) is probably shallow, since nearly all of its depth is the correction for the cell's size.", "The chemical potentials rest on energies at 0 K in r²SCAN+rVV10, by our DFT code, of the elements, the host and any competing phases, each relaxed within its symmetry and searched for lower magnetic states in small cells. Those phases were picked from lists of known and predicted crystals by earlier calculations and learned potentials' estimates, so one may have been missed. Unmeasured cells that seem to be only the host with a little of the guest weren't counted."], "on HSE06": ["Our DFT code then relaxed the perfect cell and three of the defect's structures in HSE06, on the same lattice but without dispersion forces. The perfect cell's atoms moved by up to 0.01 Å, which gained 0.01 eV, and the defect's structures were given the same moves beforehand. The valence-band top and the gap of 1.37 eV are HSE06's by our DFT code for the crystal's own cell, whose atoms were relaxed likewise, but on a k-mesh and with its symmetry kept. That widened the gap by 0.01 eV.", "A carrier that is widely spread in r²SCAN isn't shown to be localised in the hybrid. In so small a cell such a hole's exchange with itself and the size correction tend to make its level too deep, and it may really be shallow.", "At each structure's end our DFT code searched for a lower electronic state, with the net spin free. The atoms were held in that search, so it can miss a state that is lower only once they have moved. For the states that count it found none more than 0.03 eV lower.", "With r²SCAN+rVV10, VASP also relaxed the states that are stable or nearly so in a larger supercell, of 96 atoms whose images lie 14.2 Å apart, and corrected them likewise. That changed their energies by +0.06 eV at +1, +0.06 eV at 0 and −0.01 eV at −1. In that cell they and the perfect crystal were last relaxed with four k-points in place of one, which by itself changed their energies by up to 0.07 eV, except that a state with a trapped or a widely spread carrier kept one, and takes that change from a state without it. HSE06 wasn't run in that cell, and its energies at those charges are given the same changes. Any other charge takes the change of the nearest one that was repeated.", "As the Fermi level rises through the gap, the defect's charge goes from +1 to 0, then −1. (+1/0) lies 0.00 eV above the valence-band top and 1.36 eV below the conduction-band bottom. (0/−1) lies 0.18 eV above the valence-band top and 1.18 eV below the conduction-band bottom.", "Counting from the valence-band top, the study from r²SCAN+rVV10's energies, in HSE06's gap of 1.36 eV on r²SCAN's structure, has (0/−1) at 0.04 eV.", "The defect's own relaxation in HSE06 gained 0.06 eV at +1, 0.01 eV at 0 and 0.01 eV at −1.", "The following capture's numbers are only for information, and aren't settled, since a carrier has a wide orbital, which so small a cell confines. At a charge of 0 the defect can capture an electron from the conduction-band bottom, which frees 1.18 eV. The atoms then move, by 4.6 amu^½ Å in mass-weighted distance, and give 0.16 eV to phonons, so the emission peaks at 1.02 eV. Of that relaxation, 0.05 eV is the correction for the cell's size, mostly for the ions' polarisation beyond it. The motion and its forces are only those within the cell. By the forces that set off that motion, the phonons' mean energy is 16 meV, and so the Huang–Rhys factor is 10.0. That makes the band 0.12 eV wide at half its height in the cold, and 0.22 eV at 300 K. The two states' parabolas cross 1.6 eV up, which is the classical barrier to capture without light. Any error in HSE06's gap passes into these energies.", "The charge 0 is stable by only 0.09 eV, which is within this method's error, so it may not be stable at all. The level (+1/0) lies so near the valence-band top that the charge +1 may not be stable."], "on DD-RSH-CAM": ["Our DFT code then relaxed the perfect cell and three of the defect's structures in DD-RSH-CAM, on the same lattice but without dispersion forces. The perfect cell's atoms moved by up to 0.01 Å, which gained 0.00 eV, and the defect's structures were given the same moves beforehand. The valence-band top and the gap of 1.31 eV are DD-RSH-CAM's by our DFT code for the crystal's own cell, whose atoms were relaxed likewise, but on a k-mesh and with its symmetry kept. That hardly changed the gap. DD-RSH-CAM's share of exact exchange falls from 100% at short range to 8% at long range, which is the inverse of the crystal's electronic permittivity, and is half way between at 0.4 Å.", "A carrier is widely spread in the hybrid. In so small a cell such a hole's exchange with itself and the size correction tend to make its level too deep, and it may really be shallow.", "At each structure's end our DFT code searched for a lower electronic state, with the net spin free. The atoms were held in that search, so it can miss a state that is lower only once they have moved. For the states that count it found none more than 0.03 eV lower.", "With r²SCAN+rVV10, VASP also relaxed the states that are stable or nearly so in a larger supercell, of 96 atoms whose images lie 14.2 Å apart, and corrected them likewise. That changed their energies by +0.06 eV at +1, +0.06 eV at 0 and −0.01 eV at −1. In that cell they and the perfect crystal were last relaxed with four k-points in place of one, which by itself changed their energies by up to 0.07 eV, except that a state with a trapped or a widely spread carrier kept one, and takes that change from a state without it. DD-RSH-CAM wasn't run in that cell, and its energies at those charges are given the same changes. Any other charge takes the change of the nearest one that was repeated.", "As the Fermi level rises through the gap, the defect's charge goes from 0 to −1. (0/−1) lies 0.22 eV above the valence-band top and 1.09 eV below the conduction-band bottom. No positive state was found to be stable in the gap (though the crossing (+1/0) lies only 0.02 eV inside the valence band).", "Counting from the valence-band top, the study from r²SCAN+rVV10's energies, in HSE06's gap of 1.4 eV, has (0/−1) at 0.04 eV. That puts (0/−1) 1.31 eV below HSE06's conduction-band bottom.", "At a charge of −1, it has 3 Ge at 2.50 to 2.53 Å, where Se had 3 Ge at 2.56 Å. At a charge of 0, with one unpaired electron, it has 3 Ge at 2.50 to 2.53 Å, where Se had 3 Ge at 2.56 Å.", "At a charge of +1 it can rearrange, but the best such structure that was found misses being stable by 0.02 eV where it comes nearest: it has 3 Ge at 2.54 to 2.59 Å and 1 Se at 2.54 Å, where Se had 3 Ge at 2.56 Å, and lies 0.6 Å off the site, and one Ge atom has moved 0.8 Å off its site.", "The defect's own relaxation in DD-RSH-CAM gained 0.04 eV at +1, 0.01 eV at 0 and 0.01 eV at −1. At a charge of 0 a carrier has a wide orbital, which in so small a cell gains up to 0.14 eV too much by exchange with itself, so it may be bound that much less.", "The following capture's numbers are only for information, and aren't settled, since a carrier has a wide orbital, which so small a cell confines. At a charge of 0 the defect can capture an electron from the conduction-band bottom, which frees 1.09 eV. The atoms then move, by 4.6 amu^½ Å in mass-weighted distance, and give 0.15 eV to phonons, so the emission peaks at 0.94 eV. Of that relaxation, 0.05 eV is the correction for the cell's size, mostly for the ions' polarisation beyond it. The motion and its forces are only those within the cell. By the forces that set off that motion, the phonons' mean energy is 16 meV, and so the Huang–Rhys factor is 9.6. That makes the band 0.11 eV wide at half its height in the cold, and 0.21 eV at 300 K. The two states' parabolas cross 1.5 eV up, which is the classical barrier to capture without light. Any error in DD-RSH-CAM's gap passes into these energies."]}, "run_times": ["HSE06 single point, with a search for lower states, in our DFT code, 2 runs (48 atoms): 141 to 146 s each on 8 vCPUs (AMD EPYC, Intel Xeon).", "HSE06 relaxation, with a search for lower states, in our DFT code, 4 runs (48 atoms): 84 to 684 s each on 8 vCPUs (AMD EPYC, Intel Xeon).", "HSE06 band edges of the host in our DFT code (8 atoms): 8 s on 16 vCPUs (AMD EPYC).", "HSE06 relaxation of the host's own cell in our DFT code (8 atoms): 38 s on 8 vCPUs (Intel Xeon).", "HSE06 band edges of the host in our DFT code (8 atoms): 20 s on 8 vCPUs (AMD EPYC).", "DD-RSH-CAM single point, with a search for lower states, in our DFT code, 2 runs (48 atoms): 121 to 209 s each on 8 vCPUs (AMD EPYC, Intel Xeon).", "DD-RSH-CAM relaxation, with a search for lower states, in our DFT code, 4 runs (48 atoms): 121 to 913 s each on 8 vCPUs (AMD EPYC, Intel Xeon).", "DD-RSH-CAM band edges of the host in our DFT code (8 atoms): 10 s on 16 vCPUs (AMD EPYC).", "DD-RSH-CAM relaxation of the host's own cell in our DFT code (8 atoms): 96 s on 8 vCPUs (Intel Xeon).", "DD-RSH-CAM band edges of the host in our DFT code (8 atoms): 53 s on 8 vCPUs (Intel Xeon).", "HSE06 single point of a reference in our DFT code, 2 runs (2 to 3 atoms): 17 to 28 s each on 8 vCPUs (AMD EPYC).", "r²SCAN+rVV10 single point, with a search for lower states, in our DFT code, 3 runs (48 atoms): 36 to 148 s each on 8 vCPUs (AMD EPYC, Intel Xeon).", "r²SCAN+rVV10 single point of a reference in our DFT code, 2 runs (2 to 3 atoms): 3 to 7 s each on 8 vCPUs (AMD EPYC, Intel Xeon)."]}